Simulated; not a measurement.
{"formula": "Sr2PtN2", "space_group": "I4/mmm", "property": "altermagnetism and spin splitting", "method": {"name": "r²SCAN", "program": "dft", "known_error": "Its classing of a given order agreed with a second analysis for all 137 antiferromagnets in our tests, so it is as sure as the calculated order and structure."}, "notes": ["These values belong to the calculated collinear order, which may well not be the real one, and another order would have others.", "In the calculated order, spins are opposed in all of the Pt–Pt pairs at 3.86 Å and in none at 5.46 Å. The real crystal's pattern can be another.", "The values leave out spin–orbit coupling.", "The remaining notes are on the crystal's structure and ground state.", "The ground state's two gaps alone don't show whether spin–orbit coupling has inverted the bands.", "The magnetic orders were compared without spin–orbit coupling, which is strong on Pt, and can change which is lowest.", "r²SCAN can choose the wrong magnetic order, or give one to a crystal that really has none."], "caution": "The crystal's structure or ground state is in some doubt; see the notes after the results.", "values": {"is_altermagnet": false, "largest_spin_moment_within_a_sphere_μB": 0.52}, "structure": {"cell": {"a": 3.859, "c": 12.813}, "sites": [["Sr", "4e", 0, 0, 0.3516], ["Pt", "2a", 0, 0, 0], ["N", "4e", 0, 0, 0.1493]], "relaxed_in": "r²SCAN", "starting_structure": "a calculated one from the Materials Project"}, "ground_state": {"method": "r²SCAN", "program": "dft", "energy_above_hull_meV_per_atom": 5, "magnetic_order": "antiferromagnetic"}, "notes_on_the_results": {"notes": ["It isn't an altermagnet, since a translation takes one spin's atoms to the other's, which makes the two spins' bands the same at every k-point. None of the orders that were searched is one.", "The remaining notes are on the crystal's structure and ground state.", "Without a U, the gap in r²SCAN of a compound with moments on an open d shell can be several times too narrow."]}}